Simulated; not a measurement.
{"formula": "Ba3Co2O8", "space_group": "R-3m", "property": "band gap", "method": {"name": "HSE06, without phonons or spin–orbit coupling, but for the values that name the coupling", "program": "dft", "known_error": "In our tests on eight compounds of Cr, Fe, Co or Ni without moments, HSE06's gap was always wider than the measured one, by 0.5 to 2.3 eV, about as much as it lay above plain r²SCAN's."}, "notes": ["If this gap lies between the filled and the empty d levels of Co, HSE06 may overstate it, since in pyrite it sets such levels over 1 eV farther apart than GW does (Zhang and Jiang, 2021, Front. Chem. 9, 747972).", "HSE06's band edges were sought on its k-mesh, at points where the ground state's bands lie at or near their edges, and where its own levels pointed to a narrower gap. So a place that symmetry doesn't fix is usually taken from those bands, and is only rough.", "Coordinates of k are in the reciprocal axes of the conventional cell."], "values": {"band_gap_eV": 2.66, "gap_type": "indirect", "valence_top_at": "near k = (0.33, 0.33, 0)", "conduction_bottom_at": "zone-boundary point k = (0, 0.5, 1)", "least_direct_gap_eV": 2.75, "least_direct_gap_at": "near k = (0.46, 0, 0.96)", "band_gap_with_spin_orbit_eV": 2.66}, "structure": {"cell": {"a": 5.666, "c": 21.543}, "sites": [["Ba", "3a", 0, 0, 0], ["Ba", "6c", 0, 0, 0.2086], ["Co", "6c", 0, 0, 0.4075], ["O", "6c", 0, 0, 0.3301], ["O", "18h", 0.1616, 0.8384, 0.5655]], "relaxed_in": "r²SCAN+U (U = 2.3 eV on Co)", "starting_structure": "a calculated one from the Alexandria database"}, "ground_state": {"method": "r²SCAN+U", "program": "dft", "energy_above_hull_meV_per_atom": 132, "band_gap_eV": 1.33, "magnetic_order": "none"}, "notes_on_the_results": {"notes": ["Spin–orbit coupling doesn't change the gap in r²SCAN on this structure, and so is taken not to change HSE06's."]}, "run_times": {"this_property": ["HSE06 single point with band energies (13 atoms, 108 k-points, bands at 6 k-points): 66 s on 16 vCPUs (Intel Xeon).", "r²SCAN single point, 2 runs (13 atoms): 7 s (4×4×4 k-mesh) and 10 s (196 k-points) on 4 vCPUs (AMD EPYC).", "r²SCAN single point with band energies, 2 runs (13 atoms, 196 k-points): 8 s (bands at 68 k-points) and 9 s (bands at 92 k-points) on 16 vCPUs (AMD EPYC).", "r²SCAN single point with band energies, 2 runs (13 atoms, 196 k-points): 10 s (bands at 31 k-points) and 12 s (bands at 19 k-points) on 4 vCPUs (AMD EPYC).", "r²SCAN+SOC single point with band energies (13 atoms, 108 k-points, with a search for the band edges over many further k-points): 11 s on 16 vCPUs (AMD EPYC).", "Together these used 28 vCPU-minutes.", "Of these, the runs added for a hybrid functional (methods run: HSE06) used 18 vCPU-minutes.", "Of these, the runs added for a study of the band edges with spin–orbit coupling (methods run: r²SCAN, r²SCAN+SOC) used 10 vCPU-minutes.", "A calculation may also rest on runs that weren't added for it."]}}